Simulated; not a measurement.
{"formula": "Ca4P2Te", "space_group": "I-42d", "property": "Seebeck coefficient against doping and temperature", "of": {"carriers": "electrons"}, "method": {"name": "Boltzmann equation at a constant relaxation time, on HSE06's bands with spin–orbit coupling, as our own script fitted them to its levels and r²SCAN's", "program": "The DFT code and BoltzTraP2 26.3.1", "known_error": "In our only tests with gaps over 1 eV in r²SCAN, on three oxides and TiCoSb, whose gaps reach 2.2 eV, it fell short of all 14 measured coefficients, typically by a third."}, "notes": ["BoltzTraP2 interpolated the bands from 147 k-points that symmetry leaves distinct, and misses further points near the edges by about 3 meV.", "Each mass is that of one parabolic band with as many electrons and the same conductivity or Seebeck coefficient.", "The values without an axis are for grains of all orientations side by side.", "While one sign of carrier conducts, the coefficient depends on how the relaxation time changes with energy, and not on its length. The second set of values has scattering in proportion to the density of states, which in doped crystals missed measurements by more, nearly always falling short, and sometimes had the wrong sign.", "Doping only moves the Fermi level in the static crystal's bands, which is crude at 10²¹ per cm³. Phonon drag and polarons are left out, and whether the crystal can be so doped or so heated isn't calculated.", "The remaining notes are on the crystal's structure and ground state.", "The gap in r²SCAN+rVV10 is typically 20 to 30% too narrow, by our tests."], "caution": "Some of these results are doubtful; see the notes after them.", "values": {"net_doping_per_cm3": [1e+18, 1e+19, 1e+20, 1e+21], "seebeck_coefficient_microvolt_per_K": {"300 K": [-676, -477, -282, -111], "600 K": [-764, -566, -369, -180], "900 K": [-811, -612, -414, -220]}, "seebeck_coefficient_with_scattering_by_density_of_states_microvolt_per_K": {"300 K": [-615, -418, -224, -62], "600 K": [-708, -510, -313, -130], "900 K": [-766, -568, -370, -182]}, "seebeck_coefficient_by_axis_microvolt_per_K": {"a": {"300 K": [-672, -474, -278, -102], "600 K": [-755, -557, -360, -171], "900 K": [-803, -605, -407, -213]}, "c": {"300 K": [-683, -485, -292, -130], "600 K": [-782, -583, -386, -197], "900 K": [-824, -626, -428, -232]}}, "conductivity_over_relaxation_time_1e18_per_ohm_m_s": {"300 K": [0.023, 0.23, 2.3, 19], "600 K": [0.017, 0.17, 1.7, 15], "900 K": [0.014, 0.14, 1.3, 12]}, "conductivity_over_relaxation_time_by_axis_1e18_per_ohm_m_s": {"a": {"300 K": [0.024, 0.24, 2.4, 19], "600 K": [0.017, 0.17, 1.7, 14], "900 K": [0.013, 0.13, 1.3, 12]}, "c": {"300 K": [0.021, 0.21, 2.1, 19], "600 K": [0.018, 0.18, 1.7, 16], "900 K": [0.015, 0.15, 1.5, 14]}}, "fermi_level_above_the_conduction_band_bottom_eV": {"300 K": [-0.14, -0.08, -0.02, 0.07], "600 K": [-0.34, -0.23, -0.1, 0.03], "900 K": [-0.57, -0.39, -0.21, -0.02]}, "conductivity_mass_in_electron_masses": {"300 K": [1.2, 1.2, 1.2, 1.5], "600 K": [1.7, 1.7, 1.7, 1.9], "900 K": [2.1, 2.1, 2.1, 2.3]}, "seebeck_mass_in_electron_masses": {"300 K": [4.1, 4.1, 4.1, 4.1], "600 K": [4.1, 4.1, 4.1, 4.0], "900 K": [3.9, 3.9, 3.9, 3.8]}, "highest_power_factor_over_relaxation_time_1e10_W_per_m_K2_s": {"300 K": 26, "600 K": 49, "900 K": 61}, "doping_at_that_power_factor_per_cm3": {"300 K": 5e+20, "600 K": 1e+21, "900 K": 1e+21}, "seebeck_coefficient_at_that_power_factor_microvolt_per_K": {"300 K": -160, "600 K": -180, "900 K": -220}, "gap_of_these_bands_eV": 2.33}, "structure": {"cell": {"a": 8.96, "c": 8.887}, "sites": [["Ca", "16e", 0.0725, 0.1725, 0.3199], ["P", "8d", 0.3721, 0.25, 0.125], ["Te", "4a", 0, 0, 0]], "relaxed_in": "r²SCAN+rVV10", "starting_structure": "a guess, made by putting other elements into another crystal's structure, and relaxing or resizing it with learned potentials"}, "ground_state": {"method": "r²SCAN+rVV10", "program": "dft", "energy_above_hull_meV_per_atom": 0, "magnetic_order": "none"}, "notes_on_the_results": {"notes": ["The bands are r²SCAN's, corrected by a fit to HSE06's own levels at 47 k-points. Near the edges the fit misses a point that is left out of it by about 6 meV, on average.", "The bands have a gap of 2.33 eV, against a gap of 1.96 eV in r²SCAN with spin–orbit coupling.", "Within 0.3 eV of their bottom, the conduction bands have minima at a point near k = (0.73, 0.27, 0.17) (8 valleys), at Γ (one valley, 0.07 eV higher), at a point near k = (0.83, 0, 0.1) (one valley, 0.17 eV higher), at a point near k = (0.87, 0.13, 0) (one valley, 0.18 eV higher) and further off at other points. Here k is in the reciprocal axes of the conventional cell. Valleys with a barrier of under 15 meV between them count as one.", "The highest power factor is sought among the dopings of 10¹⁷ to 10²¹ per cm³ that give the coefficient the carriers' own sign, and leave the Fermi level within 0.5 eV of the gap. At 600 and 900 K it is still rising at one of those limits."]}, "run_times": {"this_property": ["r²SCAN single point, 2 runs (14 atoms): 13 s (3×3×3 k-mesh) and 30 s (5×5×5 k-mesh) on 4 vCPUs (AMD EPYC).", "r²SCAN single point with band energies, 4 runs (14 atoms, 3×3×3 k-mesh): from 19 s (bands at 15 k-points) to 33 s (bands at 37 k-points) on 4 vCPUs (AMD EPYC), summing to 95 s.", "r²SCAN+SOC single point with band energies, 7 runs (14 atoms, 3×3×3 k-mesh): from 12 s (bands at 4 k-points) to 56 s (bands at 57 k-points) on 16 vCPUs (AMD EPYC), summing to 3.6 min.", "Gaussian-process model of a hybrid's correction to the bands, 4 runs: 1 to 2 s each on 4 vCPUs (AMD EPYC), summing to 6 s.", "HSE06+SOC single point with band energies, 4 runs (14 atoms, 16 k-points, light settings): from 85 s (bands at 9 k-points) to 2.1 min (bands at 12 k-points) on 32 vCPUs (AMD EPYC), summing to 7.3 min.", "BoltzTraP2, band interpolation and Boltzmann transport (14 atoms, 28 bands, 147 irreducible k-points): 7 s on 4 vCPUs (AMD EPYC).", "BoltzTraP2, band interpolation and search for valleys (14 atoms, 28 bands, 147 irreducible k-points): 3 s on 4 vCPUs (AMD EPYC).", "Together these used 5.0 vCPU-hours."]}}